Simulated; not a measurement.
{"formula": "HfTi3Si4", "space_group": "Pm", "property": "Bader charges", "method": {"name": "r²SCAN, with Bader's analysis of the density", "program": "our DFT code", "known_error": "In our tests on over 100 crystals, our DFT code's and VASP's mean charges of an element differed by 0.01 e in the median, and by about 0.3 e at most, in perchlorates, where our DFT code's match a calculation with all the electrons."}, "notes": ["Sites are numbered by element in the order of the structure's list, and are given only where an element's atoms differ by 0.05 e or more.", "A Bader charge is not an oxidation state: in a salt it's usually smaller, and in an alloy it also counts how the atoms share the space.", "Our own script averages the atoms' charges, and gives any maximum of the density on a bond between two like atoms of a non-metal or metalloid to those atoms.", "Electrons between the atoms, as in an electride, count as an atom's unless the density has a maximum there.", "The values leave out spin–orbit coupling."], "structure": {"cell": {"a": 5.059, "b": 3.666, "c": 6.613, "beta": 90.5}, "sites": [["Hf", "1a", 0, 0, 0], ["Ti", "1a", 0.2435, 0, 0.4992], ["Ti", "1b", 0.4972, 0.5, 0.1481], ["Ti", "1b", 0.7435, 0.5, 0.6475], ["Si", "1a", 0.5132, 0, 0.8633], ["Si", "1a", 0.7225, 0, 0.3716], ["Si", "1b", 0.0143, 0.5, 0.2912], ["Si", "1b", 0.2326, 0.5, 0.7697]], "relaxed_in": "r²SCAN", "starting_structure": "a calculated one from the Open Quantum Materials Database"}, "values": {"mean_charges_e": {"Hf": 1.36, "Ti": 1.25, "Si": -1.28}, "charges_of_unlike_sites_e": {"Si1": -1.27, "Si2": -1.24, "Si3": -1.32, "Si4": -1.29}, "mean_basin_volumes_Å3": {"Hf": 14.2, "Ti": 10.8, "Si": 19.0}}, "ground_state": {"method": "r²SCAN", "program": "our DFT code", "energy_above_hull_meV_per_atom": 17, "magnetic_order": "none"}, "run_times": {"this_property": ["Our DFT code, r²SCAN single point with Bader charges (8 atoms, 700 k-points): 23 s on 16 vCPUs (AMD EPYC)."]}}